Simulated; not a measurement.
{"formula": "TiRh", "space_group": "P4/mmm", "property": "surface energy and work function", "of": {"face": "(1 0 1)", "termination": "TiRh, with TiRh at 2.22 Å beneath it as cut"}, "method": {"name": "r²SCAN on a slab", "program": "dft", "known_error": "In our r²SCAN tests, work functions were 0.2 eV too low on average and up to 0.7 (37 faces of 16 crystals), and five elements' mean surface energies within 21% of measurement; compounds' are untested."}, "notes": ["The surface stress is rough: in our test on one face of a metal, it went from 0.8 to 1.9 N/m with the mesh and the thickness.", "The slab is bare and stoichiometric. A learned potential (PET-OMat) chose its cut and starting positions, from which r²SCAN relaxed it, with its middle held. A reconstruction may have been missed, and no other thickness was tried.", "The remaining notes are on the crystal's structure and ground state.", "A real form can lie above another if it is made at high pressure or temperature. DFT can also misrank two forms, as r²SCAN puts rutile above anatase, and hcp Co above bcc."], "caution": "The crystal's structure or ground state is in some doubt; see the notes after the results.", "structure": {"cell": {"a": 2.945, "c": 3.395}, "sites": [["Ti", "1a", 0, 0, 0], ["Rh", "1d", 0.5, 0.5, 0.5]], "relaxed_in": "r²SCAN", "starting_structure": "a calculated one from the Materials Project", "slab": {"atoms": 20, "thickness_A": 11.1, "surface_cell": {"a": 2.94, "b": 8.99, "gamma": 90.0}}}, "values": {"surface_energy_J_per_m2": 1.76, "work_function_eV": 4.26, "tensile_surface_stress_averaged_over_directions_N_per_m": 2.6, "outer_atoms_move_out_from_slab_middle_A": {"Rh": -0.2, "Ti": 0.05}}, "ground_state": {"method": "r²SCAN", "program": "dft", "energy_above_hull_meV_per_atom": 24, "magnetic_order": "antiferromagnetic", "kind_of_order_is_decided_in_this_method": false}, "notes_on_the_results": {"notes": ["The slab loses the crystal's weak moments, of up to 0.28 μB, so its energy is counted from the crystal without them.", "The cut breaks 30.2 Ti–Rh (2.69 Å), 15.1 Ti–Ti (2.94 to 3.40 Å) and 7.6 Rh–Rh (2.94 Å) bonds per nm², for the two new faces together.", "The remaining notes are on the crystal's structure and ground state.", "The crystal lies 24 meV per atom above another structure of this formula, one built by analogy with a form of ZrRh, in space group Cmcm.", "The magnetic order is undecided, since the lowest states are too close to rank with confidence. DFT often gives a metal weak moments that the real one lacks, so this one's may not be real."]}, "run_times": {"this_property": ["The learned potential PET-OMat, first guess at the structure, which DFT may not use (4 atoms): 12 s on 4 vCPUs (Intel Xeon).", "The learned potential PET-OMat, screening and relaxations of candidate slabs, 3 runs (at most 96 atoms): from 22 s (1 face) to 78 s (12 faces) on 16 vCPUs (Intel Xeon), summing to 2.1 min.", "r²SCAN relaxation in a fixed cell, 7 runs (spin-polarised, cell with vacuum): from 94 s (8 atoms, 169 k-points, 5 steps) to 5.2 min (16 atoms, 78 k-points, 4 steps) on 16 vCPUs, summing to 20 min.", "r²SCAN relaxation in a fixed cell (32 atoms, 39 k-points, spin-polarised, cell with vacuum, 9 steps): 67 min on 32 vCPUs (Intel Xeon).", "r²SCAN single point, 6 runs: from 29 s (20 atoms, 133 k-points, cell with vacuum) to 3.2 min (32 atoms, 76 k-points, spin-polarised, cell with vacuum) on 16 vCPUs, summing to 7.4 min.", "r²SCAN single point, 7 runs: from 14 s (8 atoms, 1,690 k-points) to 1.9 min (8 atoms, 361 k-points, spin-polarised, cell with vacuum) on 4 vCPUs (AMD EPYC), summing to 5.9 min.", "r²SCAN relaxation in a fixed cell, with its SCF unconverged (32 atoms, 39 k-points, spin-polarised, cell with vacuum, 2 steps): 12 min on 16 vCPUs (AMD EPYC).", "Together these used 47 vCPU-hours.", "These runs were for 6 cuts of its faces together."]}}